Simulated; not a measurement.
{"formula": "ICl", "space_group": "P2_1/c", "property": "refractive index and optical absorption", "method": {"name": "r²SCAN+rVV10 by independent particles, moved to HSE06's gap, without excitons, local fields, phonons or spin–orbit coupling", "program": "dft", "known_error": "In our tests on 54 crystals with direct gaps over 1.2 eV, it missed the refractive index measured below the gap by 3% on average, while Abbe numbers were about a quarter too high, and absorption near the edge was often only half the measured."}, "notes": ["Local fields would lower the index and the absorption most for light polarised perpendicular to its chains. If p, d or f levels of I form a band edge, spin–orbit coupling mixes them, which can brighten a weak or forbidden transition, though not one that parity forbids.", "The onsets share the error of HSE06's gap. In our tests on 150 semiconductors to which it gave 1 to 4 eV, HSE06 missed the measured gap by 0.3 eV on average, and was up to about 1 eV too narrow in ionic ones.", "Coordinates of k are in the reciprocal axes of the conventional cell.", "The remaining notes are on the crystal's structure and ground state.", "The gap of a halide in r²SCAN+rVV10 is typically 25 to 35% too narrow, by our tests."], "caution": "Some of these results are doubtful; see the notes after them.", "values": {"refractive_index_at_long_wavelengths": 2.35, "electronic_permittivity": 5.54, "refractive_index_at_589_nm": 2.58, "refractive_index_at_589_nm_by_polarisation": {"along b": 2.19, "at 15° from a": 2.51, "at 12° from c": 2.96}, "birefringence_at_long_wavelengths": 0.592, "birefringence_at_589_nm": 0.773, "abbe_number": 6.8, "onset_of_direct_absorption_at_1_per_μm_eV": 2.89, "onset_above_band_gap_eV": 0.2, "onset_of_direct_absorption_at_10_per_μm_eV": 3.08, "direct_absorption_at_589_nm_per_μm": 0, "efficiency_of_an_ideal_solar_cell_0.5_μm_thick_by_direct_absorption_percent": 5.7}, "structure": {"cell": {"a": 11.873, "b": 4.282, "c": 11.72, "beta": 116.43}, "sites": [["I", "4e", 0.1859, 0.1255, 0.1104], ["I", "4e", 0.2933, 0.6259, 0.8667], ["Cl", "4e", 0.091, 0.1452, 0.3835], ["Cl", "4e", 0.4679, 0.6461, 0.3455]], "relaxed_in": "r²SCAN+rVV10", "starting_structure": "a measured one from the Crystallography Open Database"}, "ground_state": {"method": "r²SCAN+rVV10", "program": "dft", "energy_above_hull_meV_per_atom": 0, "magnetic_order": "none"}, "notes_on_the_results": {"notes": ["Every transition is moved up by 0.78 eV, which makes the least direct gap 2.78 eV, as in HSE06. The band gap in HSE06 is 2.69 eV, and without phonons nothing is absorbed between the two.", "The transition across r²SCAN+rVV10's least direct gap, at a point near k = (0.26, 0, −0.5), is weak: its Kane energy 2|p|²/m is 0.03 eV, as a mean over polarisations. The first transition at that point whose mean Kane energy is 1 eV or more lies 1.13 eV higher.", "The polarisations' onsets lie close together: their spread, from where one reaches 1 per μm to where all do, is 0.03 eV.", "Up to 10 eV, the mean ε₂, smoothed by 0.1 eV, has peaks of 10 at 3.9 eV and 9.3 at 5.5 eV.", "Sunlight (AM1.5G) offers 4.1 mA/cm² above the band gap of 2.69 eV, of which a film 500 nm thick on a mirror, with no reflection at its front, absorbs 2.6 by direct transitions. With only the radiative loss of a perfect absorber with that gap, a film's efficiency would be 5.7%.", "Spin–orbit coupling, which is left out, narrows the least direct gap by 0.12 eV, and may move the onsets by as much. The Abbe number would be lower, with the edge so near to blue light.", "The remaining notes are on the crystal's structure and ground state.", "Its volume ends 7% smaller than in the measured structure from which it began. The calculation leaves out thermal and zero-point expansion.", "Only estimates put some other structures of this formula higher, so one may still be lower. They rest partly on a stored DFT result in the DFT code's r²SCAN+D3, shifted by a fit to the scale of the DFT code's r²SCAN+rVV10, and partly on a structure that a learned potential relaxed, and DFT didn't."]}, "run_times": {"this_property": ["HSE06 single point with band energies (16 atoms, 20 k-points, bands at 7 k-points): 33 s on 32 vCPUs (AMD EPYC).", "r²SCAN+rVV10 single point with independent-particle optics (16 atoms, 40 k-points, 20-point k-mesh for the optics, 188 bands, k·p interpolation between the k-points): 75 s on 4 vCPUs (AMD EPYC).", "r²SCAN+rVV10 single point with independent-particle optics (16 atoms, 40 k-points, 1 k-point for the optics, 32 empty bands): 20 s on 16 vCPUs (AMD EPYC).", "Together these used 28 vCPU-minutes."]}}